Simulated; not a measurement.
{"fragment": "Al(C2H5)(dmap)", "formula": "AlC7H17NO", "abbreviations": {"dmap": "1-dimethylamino-2-propoxide, C5H12NO"}, "face": "θ-CuAl₂(101)", "about": "Part of a network of reactions for the thermal atomic layer deposition of CuAl2 on itself. The slab was cut from the crystal at rev-vdW-DF2's lattice (a = 6.044, c = 4.870 Å), and is 6.3 Å thick, with its lowest 42% of atoms held and Al and Cu outermost. In rev-vdW-DF2 its surface energy is 20% above that of the lowest face that was tried, (001), at chemical potentials midway between those of the film's equilibria with its two neighbouring solids. In rev-vdW-DF2's tests of this slab with Cl, CO and an adatom, a finer k-mesh than the energies' moved an energy of adsorption by up to 0.03 eV (2.5%), a wider cell (where the site was the same) by 0.01 eV (1.1%), and more held layers by 0.11 eV (10.4%), where the percentages are of those energies' mean size. By rev-vdW-DF2's static energies this ending would take up more Al even at the film's Al-poor limit, so a lone fragment here binds to a face that would probably be partly covered. The film is taken to be this form of the crystal, though it may grow in another, or be amorphous.", "method": "Plane-wave PAW DFT. rev-vdW-DF2 made the structures and vibrations, from starts that learned potentials proposed, and r²SCAN+rVV10, optB88-vdW and RPBE are single points on those structures. optB88-vdW is close kin to rev-vdW-DF2, so their agreement shows little, and RPBE has no dispersion, so it binds large fragments too weakly. A star marks what is adsorbed. Each fragment is alone in its cell on a clean face, where a film that grows is crowded and rough. Energies are electronic, with no zero-point energy unless they say so. The slab is Al64Cu32, with its lowest 40 atoms held, in a cell of 1.88 nm² by 25 Å, with a dipole correction. Its k-mesh is 2×2 shifted for structures and 2×2 shifted for energies, which are extrapolated from a Gaussian smearing of 0.2 eV. Each energy had a search for lower electronic states. rev-vdW-DF2's also tested for a magnet, and the other methods have spin only where it found one. Free molecules and solids were relaxed in rev-vdW-DF2 too, in cells and meshes of their own, and each method has one cutoff for them and the slab. Atoms count as bonded within 1.22 times the sum of their covalent radii plus 0.1 Å, and hollows of different stacking aren't told apart. Wavenumbers are with the slab held still, so by the reduced mass the stretch of a bond to one of its atoms is too low, by up to about half where that atom is much the lighter.", "search": "The learned potential PET-MAD relaxed 112 starts, which were made by docking it at random sites. It then tried 96 changes to the lowest. Another learned potential relaxed 144 more starts. DFT relaxed 4 of the proposed structures.", "known_errors": ["Against 9 binding energies of H, O and small molecules on Ru, Rh and Ir, derived from measurements, the mean absolute error was 0.33 eV (29% of the mean size) in rev-vdW-DF2, 0.49 (43%) in r²SCAN+rVV10, 0.33 (29%) in optB88-vdW and 0.29 (25%) in RPBE. In rev-vdW-DF2, all of them were too strong. RPBE's error is mostly that of NH₃ and two alkanes, which it binds too weakly or not at all. In rev-vdW-DF2, 7 differences between them of over 0.2 eV (0.61 on average) were 25% off, and 100% had the right sign. So rev-vdW-DF2 missed our pass mark (0.2 eV and 25%, with differences under 50% off and 85% right in sign). Trends between faces are barely tested. No measured case had a halogen, a precursor or a large ligand, or was on Mo or a compound.", "In all 26 whole reactions that were checked against tabulated enthalpies (of metal halides, carbonyls and RuO₄), all four methods put the way from the gaseous precursor to the film too far uphill, by a mean 1.6 to 1.9 eV a molecule (47% to 57% of the mean size). Their spread doesn't show this error, and how it's shared among the steps is unknown.", "A random 75 early fragments were searched again, about three times as hard and from another seed. In rev-vdW-DF2 that found a state over 0.1 eV lower (3% of a mean formation energy) in 6 of them, by at most 0.8 eV. The larger ones among them had had about 50 to 65 starts on PET-MAD, where later ones have 112."], "formation_energy_eV": {"reaction": "Al(solid) + 7 CH4(g) + H2O(g) + NH3(g) → Al(C2H5)(dmap)* + 8 H2(g)", "rev-vdW-DF2": 2.84, "r²SCAN+rVV10": 3.16, "optB88-vdW": 2.49, "RPBE": 5.72, "range": "3.23 eV, 91% of their mean size (0.67 eV without RPBE)", "signs": "agree"}, "in_rev-vdW-DF2": {"bonded": "Al to 1 Al and 1 Cu; O to 1 Al", "bonds_to_the_slab_Å": {"Al1–Cu(s)": [2.38], "Al1–Al(s)": [2.89], "O15–Al(s)": [1.88]}, "own_bonds_Å": {"Al1–C2": 1.99, "C2–C5": 1.53, "C9–C13": 1.52, "Al1–O15": 1.9, "C13–O15": 1.45, "C13–C16": 1.53, "Al1–N19": 2.09, "C16–N19": 1.49, "N19–C20": 1.48, "N19–C24": 1.48}, "bader_charge_e": 0.34, "bader_charges_e": {"Al1": 2.08, "C2": -0.66, "C5": 0.03, "C9": 0.02, "C13": 0.46, "O15": -1.43, "C16": 0.28, "N19": -1.11, "C20": 0.28, "C24": 0.29}, "work_function_eV": {"clean": 4.58, "with_it": 3.42}, "d_band_centre_of_the_bonded_atoms_when_clean_eV": -3.3, "largest_move_of_a_slab_atom_Å": 0.13, "poses_and_their_eV_above_it_on_the_structures_mesh": [["Al to 1 Al and 1 Cu; O to 1 Al", 0.0], ["Al to 1 Al and 1 Cu; O to 1 Al", 0.04]], "structure_Å": "Al1 0.00 0.00 1.92; C2 1.51 0.70 2.99; H3 1.49 0.29 4.02; H4 2.42 0.26 2.54; C5 1.66 2.23 3.04; H6 1.77 2.65 2.02; H7 2.55 2.55 3.60; H8 0.79 2.73 3.49; C9 0.41 -3.68 3.43; H10 0.64 -4.41 2.64; H11 1.35 -3.20 3.74; H12 -0.02 -4.22 4.28; C13 -0.56 -2.64 2.90; H14 -1.46 -3.14 2.51; O15 0.04 -1.89 1.80; C16 -0.94 -1.61 3.97; H17 -1.68 -2.04 4.67; H18 -0.04 -1.33 4.54; N19 -1.47 -0.36 3.35; C20 -2.83 -0.59 2.80; H21 -2.81 -1.40 2.05; H22 -3.18 0.32 2.30; H23 -3.53 -0.86 3.60; C24 -1.55 0.73 4.35; H25 -1.90 1.64 3.86; H26 -2.26 0.46 5.16; H27 -0.56 0.91 4.78; Cu(s) -0.68 0.34 -0.34; Al(s) -0.27 -2.11 -0.04"}, "run_times": ["a search for a fragment's poses with the learned potential PET-MAD (123 atoms): 1,156 s on 16 vCPUs (Intel Xeon).", "relaxations with a learned potential, and not DFT (123 atoms): 39 s on one shared H100.", "rev-vdW-DF2 relaxation of a slab, 5 runs (96 to 123 atoms): 142 to 695 s each on 16 vCPUs (AMD EPYC, Intel Xeon).", "rev-vdW-DF2 single point on a slab, with a search for lower electronic states, 3 runs (96 to 123 atoms): 40 to 253 s each on 16 vCPUs (Intel Xeon).", "r²SCAN+rVV10 single point on a slab, with a search for lower electronic states, 2 runs (96 to 123 atoms): 136 to 285 s each on 16 vCPUs (Intel Xeon).", "optB88-vdW single point on a slab, with a search for lower electronic states, 2 runs (96 to 123 atoms): 31 to 72 s each on 16 vCPUs (AMD EPYC).", "RPBE single point on a slab, with a search for lower electronic states, 2 runs (96 to 123 atoms): 27 to 31 s each on 16 vCPUs (AMD EPYC).", "rev-vdW-DF2 force constants of an adsorbate by finite differences in the DFT code, 5 runs (123 atoms): 576 to 2,353 s each on 16 vCPUs (AMD EPYC, Intel Xeon)."]}